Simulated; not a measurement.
{"formula": "ScIrAl", "space_group": "Pnma", "property": "electric field gradients and quadrupole couplings", "method": {"name": "r²SCAN", "program": "dft", "known_error": "These runs use's own PAW data, which differ from the ground state's."}, "notes": ["The gradients are for atoms at rest. Vzz is the tensor's principal value of largest size. A coupling is the size of eQVzz/h, for the isotope's tabulated quadrupole moment Q (Stone, IAEA, INDC(NDS)-0833, 2021).", "Spin–orbit coupling is left out, which can move the gradients at and beside Ir. In our tests it moved some heavy elements' by next to nothing, and Bi's in Bi₂Se₃ by over half."], "caution": "Some of these results are doubtful; see the notes after them.", "values": {"sites": {"Sc": {"Vzz_1e21_V_per_m2": -2.71, "asymmetry": 0.37, "isotope": "45Sc", "quadrupole_coupling_size_MHz": 14.4, "highest_NQR_line_MHz": 3.05}, "Ir": {"Vzz_1e21_V_per_m2": 9.53, "asymmetry": 0.6, "Vzz_axis": "at 14° to its shortest bond (to Al)", "isotope": "191Ir", "quadrupole_coupling_size_MHz": 188, "highest_NQR_line_MHz": 99.5}, "Al": {"Vzz_1e21_V_per_m2": 2.66, "asymmetry": 0.16, "isotope": "27Al", "quadrupole_coupling_size_MHz": 9.42, "highest_NQR_line_MHz": 2.81}}}, "structure": {"cell": {"a": 6.702, "b": 4.363, "c": 7.032}, "sites": [["Sc", "4c", 0.0118, 0.25, 0.1915], ["Ir", "4c", 0.3321, 0.25, 0.9434], ["Al", "4c", 0.1993, 0.25, 0.6127]], "relaxed_in": "r²SCAN", "starting_structure": "a calculated one from the Open Quantum Materials Database"}, "ground_state": {"method": "r²SCAN", "program": "dft", "energy_above_hull_meV_per_atom": 63, "magnetic_order": "none"}, "notes_on_the_results": {"notes": ["By Löwdin's projections in the DFT code, Ir's d orbitals hold 8.21 electrons, and dxy + dx²−y² − (dxz + dyz)/2 − dz² is +0.03, with z along the axis of Vzz. These counts move charge from anions to cations, so they compare only between sites with like neighbours, and to about 0.03 electron. A positive imbalance makes Vzz more positive, but uneven p orbitals, which aren't counted, often outweigh it.", "The gradient at Ir is less sure than the known error says.", "At Sc and Al, a coarser mesh of k-points may change the gradient by up to a quarter, or by 0.04 × 10²¹ V/m² where it is small.", "The remaining notes are on the crystal's structure and ground state.", "Another structure of this formula, one from OQMD in space group Pnma too but with its atoms arranged differently, lies 42 meV per atom below the crystal."]}, "run_times": {"this_property": ["r²SCAN single point with electric field gradients (12 atoms, 924 k-points): 2.4 min on 4 vCPUs (Intel Xeon).", "r²SCAN single point with electric field gradients on a coarser k-mesh as a check (12 atoms, 400 k-points): 60 s on 4 vCPUs (Intel Xeon).", "r²SCAN single point (12 atoms, 400 k-points): 25 s on 4 vCPUs (AMD EPYC).", "Together these used 15 vCPU-minutes."]}}